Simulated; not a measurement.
{"formula": "K2Pd(OH)6", "space_group": "R-3", "property": "refractive index and optical absorption", "method": {"name": "r²SCAN by independent particles, moved to HSE06's gap, without excitons, local fields, phonons or spin–orbit coupling", "program": "dft", "known_error": "In our tests on 54 crystals with direct gaps over 1.2 eV, it missed the refractive index measured below the gap by 3% on average, while Abbe numbers were about a quarter too high, and absorption near the edge was often only half the measured."}, "notes": ["If this gap lies between the filled and the empty d levels of Pd, excitations within that shell can absorb light far below it.", "The onsets share the error of HSE06's gap. We have no test on such crystals, and in our tests on nine compounds of Pd, Pt or Ir without moments, none an oxide, fluoride or chloride, HSE06 missed the measured gap by 0.3 eV on average, either way.", "Coordinates of k are in the reciprocal axes of the conventional cell.", "The remaining notes are on the crystal's structure and ground state.", "In our tests on compounds of Rh, Ir, Pd, Pt or Au with oxygen or a halogen, the gap in r²SCAN was typically 30 to 50% narrower than HSE06's, which may itself be too wide."], "values": {"refractive_index_at_long_wavelengths": 1.82, "electronic_permittivity": 3.33, "refractive_index_at_589_nm": 1.88, "refractive_index_at_589_nm_by_polarisation": {"across c": 1.86, "along c": 1.91}, "birefringence_at_long_wavelengths": 0.046, "birefringence_at_589_nm": 0.054, "abbe_number": 22, "onset_of_direct_absorption_at_1_per_μm_eV": 4.09, "onset_above_band_gap_eV": 0.3, "onset_of_direct_absorption_at_10_per_μm_eV": 4.94, "direct_absorption_at_589_nm_per_μm": 0, "efficiency_of_an_ideal_solar_cell_0.5_μm_thick_by_direct_absorption_percent": 0.0}, "structure": {"cell": {"a": 6.396, "c": 12.611}, "sites": [["K", "6c", 0, 0, 0.2872], ["Pd", "3a", 0, 0, 0], ["O", "18f", 0.0459, 0.4623, 0.7583], ["H", "18f", 0.0194, 0.5763, 0.7995]], "relaxed_in": "r²SCAN", "starting_structure": "a calculated one, made by putting other elements into a structure from the Materials Project or the Crystallography Open Database and relaxing it with the learned potential PET-OMat"}, "ground_state": {"method": "r²SCAN", "program": "dft", "energy_above_hull_meV_per_atom": 0, "magnetic_order": "none"}, "notes_on_the_results": {"notes": ["Every transition is moved up by 1.48 eV, which makes the least direct gap 3.79 eV, as in HSE06. That is also its band gap.", "The transition across r²SCAN's least direct gap, at the zone-boundary point k = (0, 0.5, 1), is forbidden or nearly so: its Kane energy 2|p|²/m is under 0.01 eV. The first transition at that point whose mean Kane energy is 1 eV or more lies 2.55 eV higher.", "Direct absorption that is under 1 per μm, but can still matter in a thick piece, begins at the least direct gap of 3.79 eV.", "The polarisations' onsets lie close together: their spread, from where one reaches 1 per μm to where all do, is 0.04 eV.", "Up to 11 eV, the mean ε₂, smoothed by 0.1 eV, has peaks of 5.7 at 5.3 eV, 6.4 at 6.3 eV and 1.3 at 10.2 eV."]}, "run_times": {"this_property": ["HSE06 single point (15 atoms, 4×4×4 k-mesh): 8 s on 16 vCPUs (AMD EPYC).", "r²SCAN single point with independent-particle optics (15 atoms, 5×5×5 k-mesh, 81 bands, k·p interpolation between the k-points): 25 s on 4 vCPUs (AMD EPYC).", "r²SCAN single point with independent-particle optics (15 atoms, 5×5×5 k-mesh, 1 k-point for the optics, 26 empty bands): 10 s on 4 vCPUs (AMD EPYC).", "Together these used 4.5 vCPU-minutes."]}}